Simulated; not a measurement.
{"material": "amorphous Nd₀.₅Zr₀.₅O₁.₅N₀.₁₇ on GaN", "family": "amorphous insulators on GaN and silicon carbide", "design": {"channel": "GaN", "host": "Nd", "guest": "Zr", "share": 0.5, "nitrogen": 0.1}, "what": "one periodic stack of amorphous Nd₀.₅Zr₀.₅O₁.₅N₀.₁₇ and GaN(0001), with two interfaces", "formula": "Ga120Nd19Zr19H18N127O65", "method": "Quenched from the melt with the learned potential PET-MAD, and partly relaxed in r²SCAN (our DFT code) with the channel's inner planes held. The barriers use this stack's line-up, HSE06 edges for the channel, and dielectric-dependent PBE0 edges for the vibrating glass. The channel is two mirrored halves, whose backs are capped with hydrogen and face each other across a gap.", "check_against_measurements": {"summary": "Barriers for holes were compared with 18 photoemission values from three groups, mostly of simple oxides on GaN. A change of insulator within one group's values was 0.63 eV off, against 1.03 eV for predicting no change, but among the metal oxides alone it was hardly better than predicting no change. Barriers for electrons failed the same check (1.6 eV off, no better than no change), and oxynitrides, the interface's own dipole and the other properties are unchecked.", "properties": {"barrier for holes": {"bar": "missed, with an error in a change of 0.63 eV, where 0.5 was allowed and predicting no change gives 1.03", "least_change_taken_as_resolved": "0.65 eV"}}, "failed": {"barrier for electrons": "an error in a change of 1.63 eV, against a bar of 0.50 and 1.60 for predicting no change"}}, "known_limit": "Against 12 measured cases on GaN and SiC, ten of this method's conduction edges were within about 0.8 eV, as often high as low. MgO's was about 3 eV too low, and that of an oxide of Al and Ti 1.5 eV too high. So a change in the barrier for electrons between insulators was no better than predicting none. Where our DFT code holds a lanthanide's 4f shell in the core, it uses pslibrary's PAW files with an added f projector. That projector was set by agreement with VASP, so a repeat in VASP isn't wholly independent.", "caveats": ["The learned potential treated Nd as La. DFT has Nd with its 4f shell in the core, so the edges leave out any 4f levels.", "By our own rule, a cell is partly crystallised if its cations' strongest Bragg peak is over half a perfect crystal's. Glassy ones have 0.15 to 0.4 of it, and some lie between.", "The hybrid's gaps of these glasses can miss those of real films by about 2 eV either way. Silica's is 9.9 eV against a measured 8.9 (Afanas'ev and Stesmans, 2000), and MgO's barriers on GaN are 2.3 eV for holes and 0.1 for electrons, against a measured 1.2 and 2.8 (Supardan and colleagues, 2019)."], "against_photoemission": "This very pair wasn't compared. In the check's ZrO₂ on GaN, the insulator's conduction edge over the channel's valence edge is 0.32 eV below one group's measured value, and the barrier for holes is 0.75 eV above one group's measured value. Nitrogen moves the valence edge, and this design may miss by another amount.", "quench_ps": 13.8, "partly_crystallised": false, "strongest_bragg_peak_of_the_cations": 0.235, "barriers_ev": {"electrons": 1.507, "holes": 0.197}, "r2scan_gap_at_one_k_point_ev": 1.832, "largest_force_left_ev_angstrom": 0.101, "structure_from_learned_potential": {"lattice_angstrom": [[9.567, 5.524, 0.0], [-9.567, 5.524, 0.0], [0.0, 0.0, 46.146]], "sites_fractional": [["Ga", 0.0003, 0.494, 0.6078], ["Ga", 0.1582, 0.8194, 0.6076], ["Ga", 0.0003, 0.9942, 0.6067], ["Ga", 0.1674, 0.3294, 0.6085], ["Ga", 0.329, 0.6636, 0.6116], ["Ga", 0.3342, 0.1621, 0.6093], ["Ga", 0.5, 0.5, 0.6048], ["Ga", 0.6656, 0.8275, 0.6112], ["Ga", 0.5006, 0.9974, 0.6004], ["Ga", 0.6717, 0.332, 0.6103], ["Ga", 0.8326, 0.6649, 0.6071], ["Ga", 0.8402, 0.1614, 0.6085], ["N", 0.1672, 0.6603, 0.5937], ["N", 0.3291, 0.9925, 0.5953], ["N", 0.1689, 0.1628, 0.5942], ["N", 0.3302, 0.4999, 0.5947], ["N", 0.4985, 0.8279, 0.5956], ["N", 0.5028, 0.3294, 0.5949], ["N", 0.6667, 0.6666, 0.5933], ["N", 0.8302, 0.9913, 0.5948], ["N", 0.6707, 0.1636, 0.5946], ["N", 0.8344, 0.4981, 0.5945], ["N", 0.9997, 0.8295, 0.5929], ["N", 0.0015, 0.3277, 0.5936], ["Ga", 0.167, 0.6654, 0.5518], ["Ga", 0.3307, 0.9992, 0.5513], ["Ga", 0.167, 0.1666, 0.5519], ["Ga", 0.3318, 0.5002, 0.552], ["Ga", 0.4998, 0.8297, 0.5518], ["Ga", 0.5009, 0.3325, 0.5522], ["Ga", 0.6674, 0.6676, 0.5515], ["Ga", 0.8324, 0.9984, 0.5522], ["Ga", 0.6695, 0.1687, 0.5513], ["Ga", 0.8337, 0.5, 0.5521], ["Ga", 0.9997, 0.8327, 0.5512], ["Ga", 0.0007, 0.3329, 0.5517], ["N", 0.0, 0.5, 0.5379], ["N", 0.1667, 0.8333, 0.5379], ["N", 0.0, 0.0, 0.5379], ["N", 0.1667, 0.3333, 0.5379], ["N", 0.3333, 0.6667, 0.5379], ["N", 0.3333, 0.1667, 0.5379], ["N", 0.5, 0.5, 0.5379], ["N", 0.6667, 0.8333, 0.5379], ["N", 0.5, 0.0, 0.5379], ["N", 0.6667, 0.3333, 0.5379], ["N", 0.8333, 0.6667, 0.5379], ["N", 0.8333, 0.1667, 0.5379], ["Ga", 0.0, 0.5, 0.4955], ["Ga", 0.1667, 0.8333, 0.4955], ["Ga", 0.0, 0.0, 0.4955], ["Ga", 0.1667, 0.3333, 0.4955], ["Ga", 0.3333, 0.6667, 0.4955], ["Ga", 0.3333, 0.1667, 0.4955], ["Ga", 0.5, 0.5, 0.4955], ["Ga", 0.6667, 0.8333, 0.4955], ["Ga", 0.5, 0.0, 0.4955], ["Ga", 0.6667, 0.3333, 0.4955], ["Ga", 0.8333, 0.6667, 0.4955], ["Ga", 0.8333, 0.1667, 0.4955], ["N", 0.1667, 0.6667, 0.4816], ["N", 0.3333, 1.0, 0.4816], ["N", 0.1667, 0.1667, 0.4816], ["N", 0.3333, 0.5, 0.4816], ["N", 0.5, 0.8333, 0.4816], ["N", 0.5, 0.3333, 0.4816], ["N", 0.6667, 0.6667, 0.4816], ["N", 0.8333, 1.0, 0.4816], ["N", 0.6667, 0.1667, 0.4816], ["N", 0.8333, 0.5, 0.4816], ["N", 0.0, 0.8333, 0.4816], ["N", 1.0, 0.3333, 0.4816], ["Ga", 0.1667, 0.6667, 0.4392], ["Ga", 0.3333, 1.0, 0.4392], ["Ga", 0.1667, 0.1667, 0.4392], ["Ga", 0.3333, 0.5, 0.4392], ["Ga", 0.5, 0.8333, 0.4392], ["Ga", 0.5, 0.3333, 0.4392], ["Ga", 0.6667, 0.6667, 0.4392], ["Ga", 0.8333, 1.0, 0.4392], ["Ga", 0.6667, 0.1667, 0.4392], ["Ga", 0.8333, 0.5, 0.4392], ["Ga", 0.0, 0.8333, 0.4392], ["Ga", 1.0, 0.3333, 0.4392], ["N", 0.0, 0.5, 0.4253], ["N", 0.1667, 0.8333, 0.4253], ["N", 0.0, 0.0, 0.4253], ["N", 0.1667, 0.3333, 0.4253], ["N", 0.3333, 0.6667, 0.4253], ["N", 0.3333, 0.1667, 0.4253], ["N", 0.5, 0.5, 0.4253], ["N", 0.6667, 0.8333, 0.4253], ["N", 0.5, 0.0, 0.4253], ["N", 0.6667, 0.3333, 0.4253], ["N", 0.8333, 0.6667, 0.4253], ["N", 0.8333, 0.1667, 0.4253], ["Ga", 0.0, 0.5, 0.3829], ["Ga", 0.1667, 0.8333, 0.3829], ["Ga", 0.0, 0.0, 0.3829], ["Ga", 0.1667, 0.3333, 0.3829], ["Ga", 0.3333, 0.6667, 0.3829], ["Ga", 0.3333, 0.1667, 0.3829], ["Ga", 0.5, 0.5, 0.3829], ["Ga", 0.6667, 0.8333, 0.3829], ["Ga", 0.5, 0.0, 0.3829], ["Ga", 0.6667, 0.3333, 0.3829], ["Ga", 0.8333, 0.6667, 0.3829], ["Ga", 0.8333, 0.1667, 0.3829], ["N", 0.1667, 0.6667, 0.369], ["N", 0.3333, 1.0, 0.369], ["N", 0.1667, 0.1667, 0.369], ["N", 0.3333, 0.5, 0.369], ["N", 0.5, 0.8333, 0.369], ["N", 0.5, 0.3333, 0.369], ["N", 0.6667, 0.6667, 0.369], ["N", 0.8333, 1.0, 0.369], ["N", 0.6667, 0.1667, 0.369], ["N", 0.8333, 0.5, 0.369], ["N", 0.0, 0.8333, 0.369], ["N", 1.0, 0.3333, 0.369], ["H", 0.3333, 1.0, 0.3469], ["H", 0.1667, 0.1667, 0.3469], ["H", 0.3333, 0.5, 0.3469], ["H", 0.5, 0.8333, 0.3469], ["H", 0.6667, 0.6667, 0.3469], ["H", 0.6667, 0.1667, 0.3469], ["H", 0.8333, 0.5, 0.3469], ["H", 0.0, 0.8333, 0.3469], ["H", 1.0, 0.3333, 0.3469], ["Ga", 0.0027, 0.5011, 0.0009], ["Ga", 0.1693, 0.8359, 0.0133], ["Ga", 0.0028, 0.0013, 0.0011], ["Ga", 0.1706, 0.337, 0.9959], ["Ga", 0.3316, 0.6688, 0.0024], ["Ga", 0.3311, 0.1671, 0.9973], ["Ga", 0.4998, 0.5103, 0.9986], ["Ga", 0.679, 0.8419, 0.9998], ["Ga", 0.5105, 0.0017, 0.9989], ["Ga", 0.6585, 0.3308, 0.9997], ["Ga", 0.839, 0.6657, 0.9982], ["Ga", 0.8381, 0.1768, 0.0006], ["N", 0.166, 0.6668, 0.0166], ["N", 0.3408, 0.0037, 0.0132], ["N", 0.1692, 0.17, 0.013], ["N", 0.3312, 0.5014, 0.014], ["N", 0.5059, 0.8342, 0.0135], ["N", 0.4942, 0.3373, 0.0124], ["N", 0.6748, 0.6715, 0.0126], ["N", 0.8394, 0.0081, 0.014], ["N", 0.6669, 0.1698, 0.0145], ["N", 0.8312, 0.4965, 0.0129], ["N", 0.9991, 0.8326, 0.0155], ["N", 0.0079, 0.338, 0.0139], ["Ga", 0.1664, 0.6629, 0.0587], ["Ga", 0.3391, 0.0056, 0.0572], ["Ga", 0.1677, 0.1685, 0.0555], ["Ga", 0.3325, 0.4984, 0.056], ["Ga", 0.5015, 0.8338, 0.0562], ["Ga", 0.4992, 0.3345, 0.0554], ["Ga", 0.6673, 0.6669, 0.0555], ["Ga", 0.8337, 0.0013, 0.0564], ["Ga", 0.6674, 0.1677, 0.0564], ["Ga", 0.8327, 0.4993, 0.0557], ["Ga", 0.9956, 0.8329, 0.058], ["Ga", 0.0019, 0.3334, 0.056], ["N", 0.0, 0.5, 0.0702], ["N", 0.1667, 0.8333, 0.0702], ["N", 0.0, 0.0, 0.0702], ["N", 0.1667, 0.3333, 0.0702], ["N", 0.3333, 0.6667, 0.0702], ["N", 0.3333, 0.1667, 0.0702], ["N", 0.5, 0.5, 0.0702], ["N", 0.6667, 0.8333, 0.0702], ["N", 0.5, 0.0, 0.0702], ["N", 0.6667, 0.3333, 0.0702], ["N", 0.8333, 0.6667, 0.0702], ["N", 0.8333, 0.1667, 0.0702], ["Ga", 0.0, 0.5, 0.1126], ["Ga", 0.1667, 0.8333, 0.1126], ["Ga", 0.0, 0.0, 0.1126], ["Ga", 0.1667, 0.3333, 0.1126], ["Ga", 0.3333, 0.6667, 0.1126], ["Ga", 0.3333, 0.1667, 0.1126], ["Ga", 0.5, 0.5, 0.1126], ["Ga", 0.6667, 0.8333, 0.1126], ["Ga", 0.5, 0.0, 0.1126], ["Ga", 0.6667, 0.3333, 0.1126], ["Ga", 0.8333, 0.6667, 0.1126], ["Ga", 0.8333, 0.1667, 0.1126], ["N", 0.1667, 0.6667, 0.1264], ["N", 0.3333, 1.0, 0.1264], ["N", 0.1667, 0.1667, 0.1264], ["N", 0.3333, 0.5, 0.1264], ["N", 0.5, 0.8333, 0.1264], ["N", 0.5, 0.3333, 0.1264], ["N", 0.6667, 0.6667, 0.1264], ["N", 0.8333, 1.0, 0.1264], ["N", 0.6667, 0.1667, 0.1264], ["N", 0.8333, 0.5, 0.1264], ["N", 0.0, 0.8333, 0.1264], ["N", 1.0, 0.3333, 0.1264], ["Ga", 0.1667, 0.6667, 0.1688], ["Ga", 0.3333, 1.0, 0.1688], ["Ga", 0.1667, 0.1667, 0.1688], ["Ga", 0.3333, 0.5, 0.1688], ["Ga", 0.5, 0.8333, 0.1688], ["Ga", 0.5, 0.3333, 0.1688], ["Ga", 0.6667, 0.6667, 0.1688], ["Ga", 0.8333, 1.0, 0.1688], ["Ga", 0.6667, 0.1667, 0.1688], ["Ga", 0.8333, 0.5, 0.1688], ["Ga", 0.0, 0.8333, 0.1688], ["Ga", 1.0, 0.3333, 0.1688], ["N", 0.0, 0.5, 0.1827], ["N", 0.1667, 0.8333, 0.1827], ["N", 0.0, 0.0, 0.1827], ["N", 0.1667, 0.3333, 0.1827], ["N", 0.3333, 0.6667, 0.1827], ["N", 0.3333, 0.1667, 0.1827], ["N", 0.5, 0.5, 0.1827], ["N", 0.6667, 0.8333, 0.1827], ["N", 0.5, 0.0, 0.1827], ["N", 0.6667, 0.3333, 0.1827], ["N", 0.8333, 0.6667, 0.1827], ["N", 0.8333, 0.1667, 0.1827], ["Ga", 0.0, 0.5, 0.2251], ["Ga", 0.1667, 0.8333, 0.2251], ["Ga", 0.0, 0.0, 0.2251], ["Ga", 0.1667, 0.3333, 0.2251], ["Ga", 0.3333, 0.6667, 0.2251], ["Ga", 0.3333, 0.1667, 0.2251], ["Ga", 0.5, 0.5, 0.2251], ["Ga", 0.6667, 0.8333, 0.2251], ["Ga", 0.5, 0.0, 0.2251], ["Ga", 0.6667, 0.3333, 0.2251], ["Ga", 0.8333, 0.6667, 0.2251], ["Ga", 0.8333, 0.1667, 0.2251], ["N", 0.1667, 0.6667, 0.239], ["N", 0.3333, 1.0, 0.239], ["N", 0.1667, 0.1667, 0.239], ["N", 0.3333, 0.5, 0.239], ["N", 0.5, 0.8333, 0.239], ["N", 0.5, 0.3333, 0.239], ["N", 0.6667, 0.6667, 0.239], ["N", 0.8333, 1.0, 0.239], ["N", 0.6667, 0.1667, 0.239], ["N", 0.8333, 0.5, 0.239], ["N", 0.0, 0.8333, 0.239], ["N", 1.0, 0.3333, 0.239], ["H", 0.3333, 1.0, 0.2611], ["H", 0.1667, 0.1667, 0.2611], ["H", 0.3333, 0.5, 0.2611], ["H", 0.5, 0.8333, 0.2611], ["H", 0.6667, 0.6667, 0.2611], ["H", 0.6667, 0.1667, 0.2611], ["H", 0.8333, 0.5, 0.2611], ["H", 0.0, 0.8333, 0.2611], ["H", 1.0, 0.3333, 0.2611], ["Zr", 0.1133, 0.1425, 0.9338], ["Zr", 0.1463, 0.1956, 0.7996], ["O", 0.1495, 0.6927, 0.9106], ["O", 0.3078, 0.2777, 0.8276], ["Zr", 0.7351, 0.0654, 0.9318], ["O", 0.2338, 0.2721, 0.7028], ["O", 0.1778, 0.8562, 0.7616], ["O", 0.4561, 0.0072, 0.8639], ["Nd", 0.8276, 0.4333, 0.9322], ["Zr", 0.2646, 0.7431, 0.7521], ["Zr", 0.6651, 0.1684, 0.8614], ["O", 0.7475, 0.7658, 0.8522], ["Zr", 0.6531, 0.6441, 0.674], ["Nd", 0.9356, 0.389, 0.8013], ["Nd", 0.4809, 0.8278, 0.6874], ["O", 0.8719, 0.5965, 0.8267], ["N", 0.609, 0.0892, 0.8106], ["O", 0.8614, 0.3266, 0.8521], ["Zr", 0.041, 0.1487, 0.6746], ["O", 0.1038, 0.0554, 0.7686], ["O", 0.8784, 0.1623, 0.6478], ["O", 0.5338, 0.0058, 0.959], ["O", 0.0967, 0.5593, 0.7669], ["O", 0.5645, 0.8853, 0.9073], ["Nd", 0.7494, 0.4525, 0.7216], ["O", 0.6199, 0.3162, 0.9599], ["O", 0.8898, 0.2593, 0.7616], ["O", 0.6994, 0.8749, 0.9591], ["O", 0.7065, 0.3191, 0.6483], ["O", 0.3144, 0.6915, 0.9629], ["O", 0.032, 0.5285, 0.9617], ["O", 0.4261, 0.2579, 0.7542], ["Nd", 0.0158, 0.5701, 0.8675], ["O", 0.1077, 0.7667, 0.6457], ["O", 0.6249, 0.6858, 0.9136], ["N", 0.5439, 0.4502, 0.697], ["O", 0.1872, 0.3107, 0.6486], ["N", 0.3527, 0.6232, 0.9077], ["O", 0.0128, 0.406, 0.9051], ["Nd", 0.5005, 0.2551, 0.8031], ["Zr", 0.4975, 0.7383, 0.9418], ["Nd", 0.0763, 0.3833, 0.733], ["Nd", 0.8237, 0.8508, 0.7381], ["O", 0.435, 0.9168, 0.7309], ["O", 0.1366, 0.797, 0.6995], ["O", 0.8342, 0.2085, 0.9618], ["Zr", 0.7495, 0.5886, 0.7897], ["N", 0.1806, 0.3388, 0.954], ["O", 0.4927, 0.5637, 0.9608], ["O", 0.8215, 0.6844, 0.6466], ["Zr", 0.6954, 0.5379, 0.8567], ["O", 0.7419, 0.4092, 0.7765], ["O", 0.2701, 0.6323, 0.713], ["Nd", 0.3516, 0.5309, 0.823], ["O", 0.4948, 0.5117, 0.6447], ["O", 0.6033, 0.7393, 0.7078], ["O", 0.0095, 0.9852, 0.6469], ["Nd", 0.6589, 0.0985, 0.7525], ["Zr", 0.1287, 0.6265, 0.6773], ["Nd", 0.2417, 0.0462, 0.7314], ["Zr", 0.3422, 0.8087, 0.8874], ["O", 0.6762, 0.5984, 0.7506], ["N", 0.6787, 0.1895, 0.9087], ["O", 0.8324, 0.6983, 0.7004], ["O", 0.9157, 0.0746, 0.9161], ["O", 0.1415, 0.464, 0.8411], ["O", 0.7264, 0.9457, 0.7661], ["Zr", 0.842, 0.2992, 0.6738], ["O", 0.9339, 0.1962, 0.7013], ["N", 0.9628, 0.4733, 0.7015], ["O", 0.013, 0.9731, 0.9621], ["O", 0.0104, 0.4714, 0.6469], ["O", 0.1015, 0.9586, 0.9097], ["Zr", 0.378, 0.3358, 0.6687], ["O", 0.3169, 0.6852, 0.6518], ["O", 0.371, 0.7634, 0.7896], ["O", 0.6104, 0.3253, 0.8492], ["Nd", 0.431, 0.4365, 0.9138], ["O", 0.8758, 0.6693, 0.9589], ["Zr", 0.1689, 0.5107, 0.9334], ["O", 0.975, 0.1932, 0.8149], ["Nd", 0.0826, 0.8532, 0.8074], ["O", 0.0641, 0.0216, 0.8327], ["O", 0.1981, 0.2411, 0.8951], ["O", 0.5062, 0.5404, 0.8665], ["Nd", 0.8555, 0.8018, 0.9233], ["O", 0.4423, 0.2404, 0.9016], ["Nd", 0.2663, 0.0859, 0.8684], ["Zr", 0.9975, 0.8231, 0.6735], ["O", 0.0286, 0.9865, 0.7025], ["O", 0.3536, 0.1675, 0.6493], ["Nd", 0.002, 0.2329, 0.8688], ["O", 0.3083, 0.126, 0.9575], ["O", 0.6925, 0.2262, 0.7075], ["O", 0.2083, 0.7915, 0.8528], ["O", 0.3202, 0.0236, 0.8144], ["Nd", 0.165, 0.8491, 0.9454], ["Zr", 0.4262, 0.9191, 0.8213], ["Nd", 0.7945, 0.9584, 0.8153], ["O", 0.5753, 0.5156, 0.8101], ["Nd", 0.4384, 0.4628, 0.7393], ["O", 0.6391, 0.8078, 0.6511], ["Zr", 0.4959, 0.1485, 0.932], ["Zr", 0.5924, 0.7567, 0.8753], ["N", 0.8123, 0.5698, 0.892], ["O", 0.8645, 0.8008, 0.7873], ["O", 0.2404, 0.3869, 0.7779], ["O", 0.3486, 0.9542, 0.9152], ["O", 0.7532, 0.0363, 0.8607], ["O", 0.4501, 0.767, 0.849]]}, "structure_after_r2scan": {"lattice_angstrom": [[9.567, 5.524, 0.0], [-9.567, 5.524, 0.0], [0.0, 0.0, 46.146]], "sites_fractional": [["Ga", 0.0006, 0.4947, 0.6088], ["Ga", 0.1563, 0.8198, 0.6084], ["Ga", 0.0005, 0.9959, 0.6075], ["Ga", 0.168, 0.3302, 0.6093], ["Ga", 0.3289, 0.6659, 0.6123], ["Ga", 0.3348, 0.163, 0.6093], ["Ga", 0.4993, 0.5001, 0.6055], ["Ga", 0.6636, 0.8272, 0.6117], ["Ga", 0.4999, 0.9977, 0.6011], ["Ga", 0.6715, 0.3324, 0.6104], ["Ga", 0.8318, 0.666, 0.6078], ["Ga", 0.8396, 0.1622, 0.6096], ["N", 0.1665, 0.6614, 0.5941], ["N", 0.3282, 0.9923, 0.5953], ["N", 0.169, 0.1639, 0.5944], ["N", 0.3301, 0.5013, 0.5951], ["N", 0.4977, 0.8284, 0.5954], ["N", 0.5029, 0.3305, 0.5948], ["N", 0.6657, 0.6667, 0.5936], ["N", 0.83, 0.9922, 0.5953], ["N", 0.6704, 0.1637, 0.5948], ["N", 0.8353, 0.4998, 0.5949], ["N", 0.9987, 0.8308, 0.5932], ["N", 0.0015, 0.3284, 0.5942], ["Ga", 0.1669, 0.6655, 0.5523], ["Ga", 0.3304, 0.999, 0.5516], ["Ga", 0.1669, 0.1668, 0.5522], ["Ga", 0.3316, 0.5004, 0.5525], ["Ga", 0.4996, 0.8298, 0.5521], ["Ga", 0.501, 0.3329, 0.5524], ["Ga", 0.6673, 0.6676, 0.5519], ["Ga", 0.8324, 0.9986, 0.5527], ["Ga", 0.6696, 0.1686, 0.5517], ["Ga", 0.8341, 0.5005, 0.5525], ["Ga", 0.9995, 0.833, 0.5516], ["Ga", 0.0007, 0.333, 0.5523], ["N", 0.0, 0.5, 0.5379], ["N", 0.1667, 0.8333, 0.5379], ["N", 0.0, 0.0, 0.5379], ["N", 0.1667, 0.3333, 0.5379], ["N", 0.3333, 0.6667, 0.5379], ["N", 0.3333, 0.1667, 0.5379], ["N", 0.5, 0.5, 0.5379], ["N", 0.6667, 0.8333, 0.5379], ["N", 0.5, 0.0, 0.5379], ["N", 0.6667, 0.3333, 0.5379], ["N", 0.8333, 0.6667, 0.5379], ["N", 0.8333, 0.1667, 0.5379], ["Ga", 0.0, 0.5, 0.4955], ["Ga", 0.1667, 0.8333, 0.4955], ["Ga", 0.0, 0.0, 0.4955], ["Ga", 0.1667, 0.3333, 0.4955], ["Ga", 0.3333, 0.6667, 0.4955], ["Ga", 0.3333, 0.1667, 0.4955], ["Ga", 0.5, 0.5, 0.4955], ["Ga", 0.6667, 0.8333, 0.4955], ["Ga", 0.5, 0.0, 0.4955], ["Ga", 0.6667, 0.3333, 0.4955], ["Ga", 0.8333, 0.6667, 0.4955], ["Ga", 0.8333, 0.1667, 0.4955], ["N", 0.1667, 0.6667, 0.4816], ["N", 0.3333, 1.0, 0.4816], ["N", 0.1667, 0.1667, 0.4816], ["N", 0.3333, 0.5, 0.4816], ["N", 0.5, 0.8333, 0.4816], ["N", 0.5, 0.3333, 0.4816], ["N", 0.6667, 0.6667, 0.4816], ["N", 0.8333, 1.0, 0.4816], ["N", 0.6667, 0.1667, 0.4816], ["N", 0.8333, 0.5, 0.4816], ["N", 0.0, 0.8333, 0.4816], ["N", 1.0, 0.3333, 0.4816], ["Ga", 0.1667, 0.6667, 0.4392], ["Ga", 0.3333, 1.0, 0.4392], ["Ga", 0.1667, 0.1667, 0.4392], ["Ga", 0.3333, 0.5, 0.4392], ["Ga", 0.5, 0.8333, 0.4392], ["Ga", 0.5, 0.3333, 0.4392], ["Ga", 0.6667, 0.6667, 0.4392], ["Ga", 0.8333, 1.0, 0.4392], ["Ga", 0.6667, 0.1667, 0.4392], ["Ga", 0.8333, 0.5, 0.4392], ["Ga", 0.0, 0.8333, 0.4392], ["Ga", 1.0, 0.3333, 0.4392], ["N", 0.0, 0.5, 0.4253], ["N", 0.1667, 0.8333, 0.4253], ["N", 0.0, 0.0, 0.4253], ["N", 0.1667, 0.3333, 0.4253], ["N", 0.3333, 0.6667, 0.4253], ["N", 0.3333, 0.1667, 0.4253], ["N", 0.5, 0.5, 0.4253], ["N", 0.6667, 0.8333, 0.4253], ["N", 0.5, 0.0, 0.4253], ["N", 0.6667, 0.3333, 0.4253], ["N", 0.8333, 0.6667, 0.4253], ["N", 0.8333, 0.1667, 0.4253], ["Ga", 0.0, 0.5, 0.3829], ["Ga", 0.1667, 0.8333, 0.3829], ["Ga", 0.0, 0.0, 0.3829], ["Ga", 0.1667, 0.3333, 0.3829], ["Ga", 0.3333, 0.6667, 0.3829], ["Ga", 0.3333, 0.1667, 0.3829], ["Ga", 0.5, 0.5, 0.3829], ["Ga", 0.6667, 0.8333, 0.3829], ["Ga", 0.5, 0.0, 0.3829], ["Ga", 0.6667, 0.3333, 0.3829], ["Ga", 0.8333, 0.6667, 0.3829], ["Ga", 0.8333, 0.1667, 0.3829], ["N", 0.1667, 0.6667, 0.369], ["N", 0.3333, 1.0, 0.369], ["N", 0.1667, 0.1667, 0.369], ["N", 0.3333, 0.5, 0.369], ["N", 0.5, 0.8333, 0.369], ["N", 0.5, 0.3333, 0.369], ["N", 0.6667, 0.6667, 0.369], ["N", 0.8333, 1.0, 0.369], ["N", 0.6667, 0.1667, 0.369], ["N", 0.8333, 0.5, 0.369], ["N", 0.0, 0.8333, 0.369], ["N", 1.0, 0.3333, 0.369], ["H", 0.3333, 1.0, 0.3469], ["H", 0.1667, 0.1667, 0.3469], ["H", 0.3333, 0.5, 0.3469], ["H", 0.5, 0.8333, 0.3469], ["H", 0.6667, 0.6667, 0.3469], ["H", 0.6667, 0.1667, 0.3469], ["H", 0.8333, 0.5, 0.3469], ["H", 0.0, 0.8333, 0.3469], ["H", 1.0, 0.3333, 0.3469], ["Ga", 0.9988, 0.5011, 0.0003], ["Ga", 0.1693, 0.8355, 0.0122], ["Ga", 0.0014, 0.0041, 0.9997], ["Ga", 0.1685, 0.3387, 0.9945], ["Ga", 0.3307, 0.6697, 0.0019], ["Ga", 0.3298, 0.1663, 0.9981], ["Ga", 0.4978, 0.5109, 0.996], ["Ga", 0.6756, 0.8427, 0.9984], ["Ga", 0.5083, 0.0039, 0.9984], ["Ga", 0.6573, 0.3325, 0.999], ["Ga", 0.8361, 0.6665, 0.9974], ["Ga", 0.836, 0.1774, 1.0], ["N", 0.164, 0.666, 0.0163], ["N", 0.3399, 0.0034, 0.0141], ["N", 0.1672, 0.1712, 0.0126], ["N", 0.3313, 0.5023, 0.0131], ["N", 0.5044, 0.8362, 0.0132], ["N", 0.4931, 0.3389, 0.0121], ["N", 0.6715, 0.6719, 0.0117], ["N", 0.8371, 0.008, 0.0134], ["N", 0.6658, 0.1716, 0.0142], ["N", 0.829, 0.4985, 0.0129], ["N", 0.9996, 0.8349, 0.0143], ["N", 0.0059, 0.339, 0.0136], ["Ga", 0.1662, 0.6631, 0.0583], ["Ga", 0.3386, 0.0047, 0.0571], ["Ga", 0.1671, 0.1688, 0.055], ["Ga", 0.3327, 0.4983, 0.0552], ["Ga", 0.5015, 0.8343, 0.0557], ["Ga", 0.4991, 0.3352, 0.0549], ["Ga", 0.6664, 0.6668, 0.0548], ["Ga", 0.8333, 0.0012, 0.0558], ["Ga", 0.6671, 0.1679, 0.056], ["Ga", 0.8322, 0.4993, 0.0554], ["Ga", 0.9959, 0.8332, 0.0572], ["Ga", 0.0019, 0.3336, 0.0555], ["N", 0.0, 0.5, 0.0702], ["N", 0.1667, 0.8333, 0.0702], ["N", 0.0, 0.0, 0.0702], ["N", 0.1667, 0.3333, 0.0702], ["N", 0.3333, 0.6667, 0.0702], ["N", 0.3333, 0.1667, 0.0702], ["N", 0.5, 0.5, 0.0702], ["N", 0.6667, 0.8333, 0.0702], ["N", 0.5, 0.0, 0.0702], ["N", 0.6667, 0.3333, 0.0702], ["N", 0.8333, 0.6667, 0.0702], ["N", 0.8333, 0.1667, 0.0702], ["Ga", 0.0, 0.5, 0.1126], ["Ga", 0.1667, 0.8333, 0.1126], ["Ga", 0.0, 0.0, 0.1126], ["Ga", 0.1667, 0.3333, 0.1126], ["Ga", 0.3333, 0.6667, 0.1126], ["Ga", 0.3333, 0.1667, 0.1126], ["Ga", 0.5, 0.5, 0.1126], ["Ga", 0.6667, 0.8333, 0.1126], ["Ga", 0.5, 0.0, 0.1126], ["Ga", 0.6667, 0.3333, 0.1126], ["Ga", 0.8333, 0.6667, 0.1126], ["Ga", 0.8333, 0.1667, 0.1126], ["N", 0.1667, 0.6667, 0.1264], ["N", 0.3333, 1.0, 0.1264], ["N", 0.1667, 0.1667, 0.1264], ["N", 0.3333, 0.5, 0.1264], ["N", 0.5, 0.8333, 0.1264], ["N", 0.5, 0.3333, 0.1264], ["N", 0.6667, 0.6667, 0.1264], ["N", 0.8333, 1.0, 0.1264], ["N", 0.6667, 0.1667, 0.1264], ["N", 0.8333, 0.5, 0.1264], ["N", 0.0, 0.8333, 0.1264], ["N", 1.0, 0.3333, 0.1264], ["Ga", 0.1667, 0.6667, 0.1688], ["Ga", 0.3333, 1.0, 0.1688], ["Ga", 0.1667, 0.1667, 0.1688], ["Ga", 0.3333, 0.5, 0.1688], ["Ga", 0.5, 0.8333, 0.1688], ["Ga", 0.5, 0.3333, 0.1688], ["Ga", 0.6667, 0.6667, 0.1688], ["Ga", 0.8333, 1.0, 0.1688], ["Ga", 0.6667, 0.1667, 0.1688], ["Ga", 0.8333, 0.5, 0.1688], ["Ga", 0.0, 0.8333, 0.1688], ["Ga", 1.0, 0.3333, 0.1688], ["N", 0.0, 0.5, 0.1827], ["N", 0.1667, 0.8333, 0.1827], ["N", 0.0, 0.0, 0.1827], ["N", 0.1667, 0.3333, 0.1827], ["N", 0.3333, 0.6667, 0.1827], ["N", 0.3333, 0.1667, 0.1827], ["N", 0.5, 0.5, 0.1827], ["N", 0.6667, 0.8333, 0.1827], ["N", 0.5, 0.0, 0.1827], ["N", 0.6667, 0.3333, 0.1827], ["N", 0.8333, 0.6667, 0.1827], ["N", 0.8333, 0.1667, 0.1827], ["Ga", 0.0, 0.5, 0.2251], ["Ga", 0.1667, 0.8333, 0.2251], ["Ga", 0.0, 0.0, 0.2251], ["Ga", 0.1667, 0.3333, 0.2251], ["Ga", 0.3333, 0.6667, 0.2251], ["Ga", 0.3333, 0.1667, 0.2251], ["Ga", 0.5, 0.5, 0.2251], ["Ga", 0.6667, 0.8333, 0.2251], ["Ga", 0.5, 0.0, 0.2251], ["Ga", 0.6667, 0.3333, 0.2251], ["Ga", 0.8333, 0.6667, 0.2251], ["Ga", 0.8333, 0.1667, 0.2251], ["N", 0.1667, 0.6667, 0.239], ["N", 0.3333, 1.0, 0.239], ["N", 0.1667, 0.1667, 0.239], ["N", 0.3333, 0.5, 0.239], ["N", 0.5, 0.8333, 0.239], ["N", 0.5, 0.3333, 0.239], ["N", 0.6667, 0.6667, 0.239], ["N", 0.8333, 1.0, 0.239], ["N", 0.6667, 0.1667, 0.239], ["N", 0.8333, 0.5, 0.239], ["N", 0.0, 0.8333, 0.239], ["N", 1.0, 0.3333, 0.239], ["H", 0.3333, 1.0, 0.2611], ["H", 0.1667, 0.1667, 0.2611], ["H", 0.3333, 0.5, 0.2611], ["H", 0.5, 0.8333, 0.2611], ["H", 0.6667, 0.6667, 0.2611], ["H", 0.6667, 0.1667, 0.2611], ["H", 0.8333, 0.5, 0.2611], ["H", 0.0, 0.8333, 0.2611], ["H", 1.0, 0.3333, 0.2611], ["Zr", 0.0857, 0.1485, 0.93], ["Zr", 0.1377, 0.2049, 0.7992], ["O", 0.1335, 0.6982, 0.9097], ["O", 0.2936, 0.2843, 0.8284], ["Zr", 0.7174, 0.0704, 0.9311], ["O", 0.2369, 0.2651, 0.7038], ["O", 0.1802, 0.8649, 0.7651], ["O", 0.4404, 0.0129, 0.8636], ["Nd", 0.8192, 0.4418, 0.9306], ["Zr", 0.2638, 0.751, 0.7538], ["Zr", 0.6479, 0.1773, 0.8598], ["O", 0.7342, 0.769, 0.8468], ["Zr", 0.6492, 0.6449, 0.6749], ["Nd", 0.9254, 0.3988, 0.801], ["Nd", 0.4722, 0.8229, 0.6894], ["O", 0.8647, 0.6029, 0.8267], ["N", 0.5861, 0.1016, 0.8097], ["O", 0.8448, 0.3294, 0.8509], ["Zr", 0.041, 0.1561, 0.6757], ["O", 0.087, 0.0573, 0.7698], ["O", 0.8779, 0.1665, 0.6488], ["O", 0.5313, 0.0142, 0.9586], ["O", 0.0919, 0.5687, 0.7688], ["O", 0.5484, 0.8924, 0.9068], ["Nd", 0.7473, 0.4588, 0.7232], ["O", 0.6209, 0.3236, 0.9594], ["O", 0.8814, 0.273, 0.7613], ["O", 0.69, 0.8714, 0.9579], ["O", 0.7071, 0.3204, 0.6481], ["O", 0.31, 0.6897, 0.9628], ["O", 0.0172, 0.5298, 0.9613], ["O", 0.4119, 0.242, 0.7551], ["Nd", 0.0054, 0.5739, 0.8666], ["O", 0.0999, 0.7691, 0.6463], ["O", 0.6177, 0.7022, 0.9091], ["N", 0.5453, 0.4492, 0.6974], ["O", 0.1906, 0.31, 0.649], ["N", 0.3351, 0.6258, 0.9074], ["O", 0.9986, 0.4122, 0.9038], ["Nd", 0.4845, 0.2584, 0.8039], ["Zr", 0.4879, 0.7383, 0.9396], ["Nd", 0.071, 0.3994, 0.7347], ["Nd", 0.8093, 0.8477, 0.7385], ["O", 0.4355, 0.9193, 0.732], ["O", 0.1386, 0.8159, 0.7002], ["O", 0.8323, 0.205, 0.9613], ["Zr", 0.7332, 0.59, 0.79], ["N", 0.1689, 0.3418, 0.9527], ["O", 0.4915, 0.5617, 0.9576], ["O", 0.8182, 0.6896, 0.647], ["Zr", 0.686, 0.5502, 0.8568], ["O", 0.73, 0.4131, 0.7769], ["O", 0.2624, 0.6385, 0.7136], ["Nd", 0.3437, 0.5407, 0.8236], ["O", 0.4931, 0.5079, 0.6452], ["O", 0.6031, 0.7444, 0.7081], ["O", 0.0119, 0.992, 0.6477], ["Nd", 0.6499, 0.1059, 0.7547], ["Zr", 0.1257, 0.6364, 0.678], ["Nd", 0.2201, 0.0423, 0.7331], ["Zr", 0.3253, 0.8124, 0.8873], ["O", 0.6678, 0.601, 0.7504], ["N", 0.6684, 0.1975, 0.9076], ["O", 0.8281, 0.6998, 0.7012], ["O", 0.8941, 0.075, 0.9127], ["O", 0.1263, 0.4688, 0.8407], ["O", 0.7237, 0.9563, 0.7661], ["Zr", 0.8418, 0.3077, 0.6754], ["O", 0.9472, 0.2222, 0.7015], ["N", 0.9582, 0.4894, 0.702], ["O", 0.0077, 0.9826, 0.9602], ["O", 0.0159, 0.4765, 0.6478], ["O", 0.0861, 0.9689, 0.9076], ["Zr", 0.3817, 0.3314, 0.6697], ["O", 0.3152, 0.6947, 0.652], ["O", 0.367, 0.7668, 0.7912], ["O", 0.5968, 0.3336, 0.8495], ["Nd", 0.4135, 0.4487, 0.909], ["O", 0.8683, 0.6742, 0.9579], ["Zr", 0.1544, 0.5152, 0.9328], ["O", 0.9661, 0.205, 0.8139], ["Nd", 0.0675, 0.857, 0.8087], ["O", 0.0441, 0.0272, 0.8326], ["O", 0.1805, 0.2525, 0.8926], ["O", 0.4956, 0.5534, 0.8637], ["Nd", 0.8388, 0.8, 0.9233], ["O", 0.4216, 0.2467, 0.9027], ["Nd", 0.2519, 0.0977, 0.867], ["Zr", 0.9917, 0.8285, 0.6747], ["O", 0.0113, 0.9875, 0.7042], ["O", 0.3594, 0.1668, 0.6489], ["Nd", 0.9871, 0.242, 0.866], ["O", 0.3088, 0.1129, 0.9597], ["O", 0.6952, 0.2356, 0.7089], ["O", 0.1901, 0.7943, 0.8518], ["O", 0.301, 0.0338, 0.8169], ["Nd", 0.1506, 0.8676, 0.9429], ["Zr", 0.4079, 0.9265, 0.8213], ["Nd", 0.8029, 0.9651, 0.8131], ["O", 0.5496, 0.5105, 0.8068], ["Nd", 0.4294, 0.4442, 0.7408], ["O", 0.6305, 0.8054, 0.6511], ["Zr", 0.4831, 0.157, 0.9317], ["Zr", 0.5981, 0.7926, 0.8717], ["N", 0.801, 0.5806, 0.8921], ["O", 0.8563, 0.802, 0.7864], ["O", 0.2353, 0.3915, 0.7759], ["O", 0.3392, 0.9615, 0.915], ["O", 0.7254, 0.0196, 0.8581], ["O", 0.4321, 0.7713, 0.8493]]}, "definitions": "The barrier for holes is the channel's valence edge less the insulator's, and that for electrons is the insulator's conduction edge less the channel's. By our own rule, the glass's valence edge passes over one filled level for every 20 anions, which in oxides usually puts it 0.2 to 0.7 eV under the highest, and with nitrogen can put it further. Its conduction edge passes over up to as many empty levels that are spread over fewer than ten atoms.", "run_times": ["r²SCAN and HSE06 on the channel's crystal in our DFT code (4 atoms): 11 s on 16 vCPUs (Intel Xeon).", "melt, quench and vibrations of the glass with PET-MAD, 6 runs (96 atoms): 1,385 to 1,803 s each on 4 vCPUs (AMD EPYC).", "r²SCAN relaxation of the glass in our DFT code, 6 runs (96 atoms): 345 to 638 s each on 16 vCPUs (AMD EPYC, Intel Xeon).", "levels of the glass in our DFT code, once with HSE06 and twice with dielectric-dependent PBE0, 6 runs (96 atoms): 207 to 460 s each on 16 vCPUs (AMD EPYC, Intel Xeon).", "melt and quench of the insulator on the channel with PET-MAD, 10 runs (278 atoms): 1,035 to 2,094 s each on 16 vCPUs (AMD EPYC).", "r²SCAN relaxation of the stack in our DFT code, 10 runs (368 atoms): 467 to 1,259 s each on 16 vCPUs (AMD EPYC, Intel Xeon)."]}